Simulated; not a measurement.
{"formula": "CaPd2Zn", "space_group": "R-3m", "property": "optical response and colour of a metal", "method": {"name": "r²SCAN", "program": "dft", "known_error": "In our tests on 21 metals, its reflectance near 633 nm missed the measured one by 4 percentage points in the median, but by 19 to 28 in copper, TiN and AuAl₂, and in an earlier test by 38 in VN."}, "notes": ["The spectrum is that of independent particles, without local fields or spin–orbit coupling. The free electrons' damping isn't calculated, but taken as 0.1 eV. The transitions between bands are smeared by 0.1 eV, and their lifetimes, which would smooth peaks and dips, are left out.", "A reflectance is a flat surface's at normal incidence, and the colour is that of its mirror reflection in daylight. They and ε are means over polarisations. The film is free-standing and has that mean ε, and the sunlight is AM1.5G. The sphere is far smaller than the wavelength, and a value for a range is a mean over photon energy. The dip is the lowest clear local minimum from 390 to 750 nm, and its place is only rough.", "The lowest plasmon is taken as the first energy at which ε₁ rises through zero with an ε₂ under 2, or under 5 if that zero is sharp. The strongest peak of energy loss can lie far higher."], "values": {"unscreened_plasma_energy_of_free_electrons_eV": 5.87, "least_unscreened_plasma_energy_over_polarisations_eV": 4.47, "polarisation_of_plasmon_and_onset": "across c", "lowest_plasmon_eV": 7.12, "interband_onset_eV": null, "reflectance_percent": {"450 nm": 46, "550 nm": 49, "633 nm": 51, "650 nm": 52}, "permittivity_at_633_nm": {"ε1": -2.4, "ε2": 7.3}, "dip_in_reflectance": {"wavelength_nm": 390, "reflectance_percent": 40}, "interband_ε2": {"0.5 eV": 56, "0.75 eV": 24, "1 eV": 10, "1.25 eV": 5.4, "1.5 eV": 3.6, "2 eV": 7.1, "3 eV": 6.7, "5 eV": 4.2}, "plasmonic_quality_−ε1/ε2_at_633_nm": 0.33, "colour_CIELAB": {"L*": 75, "a*": 1, "b*": 3, "C*": 3}, "sunlight_absorbed_by_an_opaque_piece_percent": 36, "daylight_through_a_10_nm_film_percent": 44, "width_of_hyperbolic_range_eV": 0.21, "absorption_of_a_small_sphere_in_water_um2_per_um3": {"400 to 700 nm": 27, "700 to 1350 nm": 8.3}, "mean_interband_ε2_from_800_to_2500_nm": 16}, "structure": {"cell": {"a": 4.372, "c": 14.18}, "sites": [["Ca", "3a", 0, 0, 0], ["Pd", "6c", 0, 0, 0.2052], ["Zn", "3b", 0, 0, 0.5]], "relaxed_in": "r²SCAN", "starting_structure": "a calculated one from the Alexandria database"}, "ground_state": {"method": "r²SCAN", "program": "dft", "energy_above_hull_meV_per_atom": 80, "magnetic_order": "none"}, "notes_on_the_results": {"notes": ["The free electrons' plasma energy is 5.87 eV (6.5 across c and 4.5 along c). The plasmon is given for light polarised across c, where the crystal conducts best. With the transitions between bands, the lowest plasmon lies at 7.12 eV, where that polarisation's ε₁ rises through zero and ε₂, with the free electrons' part, is 1.7. By axis, the lowest plasmons are: 7.12 eV across c and none under 8 eV (a zero at 1.49 eV is too damped) along c.", "Up to 8 eV, the mean ε₂ of the transitions between bands has a local peak of 9.7 at 2.4 eV. For light polarised across c, the ε₂ of the transitions between bands is already over 1 at 0.3 eV, the lowest energy that is looked at, so no onset is given. A clear window, in which it stays under 1 just above the plasmon, is looked for only where the plasmon lies under 5 eV.", "At 633 nm, by axis, ε is −6.9 + 7.7i across c and 6.5 + 6.7i along c. Depending on the polarisation, it reflects 62% across c and 30% along c, a contrast of 33 points by the unrounded values.", "Between 0.5 and 5 eV, a small sphere of it in water absorbs with its most prominent peak at 1.35 eV, where its cross-section for each volume is 14 μm² per μm³ and ε is −3.0 + 3.8i for the polarisation that absorbs most. By 5 eV that cross-section has risen further, to 117. The sphere's plasmon needs ε₁ near −3.5 and a small ε₂.", "From 1.69 eV to 1.90 eV the crystal is hyperbolic: ε₁ is negative for one polarisation and positive for another, and in both larger in size than ε₂. The loss matters least at 1.76 eV, where ε is −9.5 + 6.8i across c and 5.1 + 4.3i along c. Its lower end is set by the positive ε₁, and just beyond it ε is 3.6 + 3.7i along c. Its upper end is set by the negative ε₁, and just beyond it ε is −7.4 + 7.5i across c."]}, "run_times": {"this_property": ["r²SCAN single point with independent-particle optics (4 atoms, 800 k-points, 69 bands, k·p interpolation between the k-points): 42 s on 4 vCPUs (AMD EPYC)."]}}